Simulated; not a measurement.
{"material": "amorphous Ca₀.₈Zr₀.₂O₁.₂ on GaN", "family": "amorphous insulators on GaN and silicon carbide", "design": {"channel": "GaN", "host": "Ca", "guest": "Zr", "share": 0.2, "nitrogen": 0}, "what": "one cell of amorphous Ca₀.₈Zr₀.₂O₁.₂", "formula": "Ca40Zr10O60", "method": "Quenched from the melt with the learned potential PET-MAD, which also gave the vibrations, and relaxed with its cell in r²SCAN (our DFT code). The gap with vibrations is from one snapshot, so its difference from the gap at rest is noisy. A gap is at Γ. It passes over one filled level for every 20 anions, and up to as many empty ones that are spread over fewer than ten atoms. The optical permittivity is from r²SCAN in VASP.", "check_against_measurements": {"summary": "Barriers for holes were compared with 18 photoemission values from three groups, mostly of simple oxides on GaN. A change of insulator within one group's values was 0.63 eV off, against 1.03 eV for predicting no change, but among the metal oxides alone it was hardly better than predicting no change. Barriers for electrons failed the same check (1.6 eV off, no better than no change), and oxynitrides, the interface's own dipole and the other properties are unchecked.", "properties": {"barrier for holes": {"bar": "missed, with an error in a change of 0.63 eV, where 0.5 was allowed and predicting no change gives 1.03", "least_change_taken_as_resolved": "0.65 eV"}}, "failed": {"barrier for electrons": "an error in a change of 1.63 eV, against a bar of 0.50 and 1.60 for predicting no change"}}, "known_limit": "Against 12 measured cases on GaN and SiC, ten of this method's conduction edges were within about 0.8 eV, as often high as low. MgO's was about 3 eV too low, and that of an oxide of Al and Ti 1.5 eV too high. So a change in the barrier for electrons between insulators was no better than predicting none.", "caveats": ["By our own rule, a cell is partly crystallised if its cations' strongest Bragg peak is over half a perfect crystal's. Glassy ones have 0.15 to 0.4 of it, and some lie between.", "The hybrid's gaps of these glasses can miss those of real films by about 2 eV either way. Silica's is 9.9 eV against a measured 8.9 (Afanas'ev and Stesmans, 2000), and MgO's barriers on GaN are 2.3 eV for holes and 0.1 for electrons, against a measured 1.2 and 2.8 (Supardan and colleagues, 2019)."], "quench_ps": 13.8, "partly_crystallised": false, "density_g_cm3": 3.158, "optical_permittivity_zz": 3.261, "gap_ev": {"r2scan": 3.042, "hse06": 3.941, "dielectric_dependent_pbe0": 5.125, "dielectric_dependent_pbe0_with_vibrations": 5.009}, "cations": {"Ca": {"anions_around": 5.125, "median_bond_angstrom": 2.33}, "Zr": {"anions_around": 5.4, "median_bond_angstrom": 2.077}}, "largest_force_left_ev_angstrom": 0.031, "structure_from_learned_potential": {"lattice_angstrom": [[12.233, 0.0, 0.0], [0.0, 12.233, 0.0], [0.0, 0.0, 12.233]], "sites_fractional": [["O", 0.0092, 0.382, 0.6902], ["O", 0.4748, 0.5804, 0.9871], ["O", 0.2448, 0.3554, 0.6039], ["Zr", 0.2202, 0.6024, 0.156], ["O", 0.5351, 0.3812, 0.6277], ["Ca", 0.9982, 0.1367, 0.0973], ["O", 0.0911, 0.916, 0.9332], ["O", 0.6151, 0.3724, 0.0977], ["O", 0.2622, 0.0095, 0.4242], ["Ca", 0.1916, 0.8765, 0.0727], ["O", 0.125, 0.5679, 0.5772], ["Ca", 0.4898, 0.6226, 0.3752], ["O", 0.2528, 0.7049, 0.0264], ["Zr", 0.9991, 0.4823, 0.284], ["Ca", 0.238, 0.2443, 0.9879], ["Zr", 0.1814, 0.612, 0.4242], ["Ca", 0.9408, 0.8802, 0.03], ["Ca", 0.5296, 0.5669, 0.6951], ["Ca", 0.0104, 0.727, 0.5781], ["Ca", 0.1944, 0.0552, 0.2595], ["Ca", 0.949, 0.1967, 0.6076], ["O", 0.8468, 0.2088, 0.1878], ["O", 0.0957, 0.0937, 0.6191], ["Ca", 0.3824, 0.3991, 0.4964], ["O", 0.9227, 0.7059, 0.922], ["O", 0.9031, 0.4713, 0.944], ["O", 0.6866, 0.5042, 0.7814], ["O", 0.0648, 0.9497, 0.1803], ["O", 0.2058, 0.7626, 0.4892], ["O", 0.638, 0.2562, 0.4237], ["O", 0.9876, 0.36, 0.3876], ["Ca", 0.4264, 0.09, 0.4588], ["Zr", 0.5476, 0.839, 0.5689], ["O", 0.8696, 0.6212, 0.6138], ["O", 0.5866, 0.1055, 0.0453], ["O", 0.0899, 0.839, 0.6986], ["Ca", 0.303, 0.6835, 0.6307], ["Ca", 0.6773, 0.1498, 0.5695], ["Ca", 0.6963, 0.5135, 0.2395], ["Zr", 0.1617, 0.4539, 0.7058], ["Ca", 0.466, 0.077, 0.7446], ["O", 0.4648, 0.8137, 0.432], ["O", 0.7773, 0.4678, 0.4127], ["O", 0.1687, 0.1955, 0.159], ["O", 0.3295, 0.9543, 0.165], ["Ca", 0.6098, 0.8705, 0.3282], ["O", 0.3826, 0.6225, 0.2103], ["Ca", 0.3031, 0.8411, 0.3532], ["Ca", 0.255, 0.3263, 0.2381], ["O", 0.412, 0.2729, 0.1146], ["O", 0.9989, 0.6064, 0.3882], ["O", 0.5405, 0.9986, 0.5869], ["O", 0.9052, 0.7411, 0.1494], ["Ca", 0.756, 0.6583, 0.4699], ["Ca", 0.7465, 0.0637, 0.1576], ["O", 0.3556, 0.2534, 0.3776], ["Ca", 0.9324, 0.4677, 0.54], ["Ca", 0.4473, 0.4673, 0.1306], ["Ca", 0.4395, 0.7284, 0.0736], ["O", 0.1745, 0.4908, 0.2961], ["O", 0.696, 0.8342, 0.503], ["O", 0.7542, 0.3331, 0.6135], ["Ca", 0.7272, 0.7724, 0.1572], ["Ca", 0.09, 0.4437, 0.9697], ["O", 0.5242, 0.3634, 0.8676], ["Ca", 0.6332, 0.5037, 0.9557], ["O", 0.5995, 0.5776, 0.5248], ["O", 0.8355, 0.1241, 0.4854], ["O", 0.983, 0.8608, 0.4549], ["Ca", 0.224, 0.1889, 0.5387], ["Ca", 0.8582, 0.5785, 0.789], ["O", 0.2273, 0.3699, 0.8451], ["O", 0.8676, 0.4717, 0.1855], ["Ca", 0.8302, 0.2615, 0.3613], ["O", 0.0556, 0.5579, 0.1206], ["O", 0.9014, 0.1282, 0.7672], ["Zr", 0.5181, 0.2506, 0.9906], ["Ca", 0.8105, 0.3392, 0.0655], ["Ca", 0.1304, 0.9335, 0.5392], ["Ca", 0.8342, 0.951, 0.4373], ["Ca", 0.3145, 0.5403, 0.9004], ["Ca", 0.5231, 0.2655, 0.2832], ["Ca", 0.0092, 0.8007, 0.2864], ["O", 0.7477, 0.2901, 0.8933], ["O", 0.5274, 0.0558, 0.2859], ["O", 0.7315, 0.6092, 0.0696], ["Zr", 0.4809, 0.0122, 0.1417], ["Ca", 0.0457, 0.0079, 0.7776], ["O", 0.0423, 0.264, 0.9746], ["O", 0.1806, 0.7198, 0.2724], ["Ca", 0.0935, 0.7468, 0.8548], ["O", 0.3995, 0.1762, 0.9008], ["O", 0.3808, 0.1671, 0.6235], ["O", 0.6532, 0.6856, 0.2987], ["O", 0.5539, 0.8709, 0.134], ["Ca", 0.3792, 0.3185, 0.7422], ["Zr", 0.6438, 0.413, 0.4912], ["O", 0.4734, 0.7512, 0.6817], ["O", 0.3442, 0.5297, 0.7195], ["O", 0.7698, 0.9223, 0.2675], ["Ca", 0.7583, 0.1039, 0.8716], ["O", 0.1341, 0.5706, 0.8281], ["O", 0.3335, 0.5753, 0.466], ["Ca", 0.9328, 0.298, 0.8382], ["Zr", 0.6595, 0.3374, 0.755], ["Zr", 0.897, 0.6045, 0.0533], ["O", 0.538, 0.4419, 0.3449], ["O", 0.6233, 0.1683, 0.7499], ["O", 0.2635, 0.4563, 0.0782], ["O", 0.8454, 0.0284, 0.0141]]}, "structure_after_r2scan": {"lattice_angstrom": [[12.483, -0.215, -0.253], [-0.215, 12.136, 0.234], [-0.253, 0.234, 12.077]], "sites_fractional": [["O", 0.0147, 0.3728, 0.6838], ["O", 0.4705, 0.5854, 0.9925], ["O", 0.2441, 0.3496, 0.6036], ["Zr", 0.2198, 0.6039, 0.1549], ["O", 0.5319, 0.3798, 0.6253], ["Ca", 0.9941, 0.1379, 0.1008], ["O", 0.0923, 0.9158, 0.9309], ["O", 0.6113, 0.3774, 0.099], ["O", 0.2671, 0.0092, 0.4276], ["Ca", 0.1876, 0.875, 0.0795], ["O", 0.1357, 0.5674, 0.5775], ["Ca", 0.4912, 0.6259, 0.3732], ["O", 0.2489, 0.7095, 0.022], ["Zr", 0.0021, 0.4793, 0.2866], ["Ca", 0.2317, 0.2343, 0.9866], ["Zr", 0.1866, 0.6127, 0.423], ["Ca", 0.9439, 0.8809, 0.0227], ["Ca", 0.5269, 0.5623, 0.6895], ["Ca", 0.0196, 0.7177, 0.5773], ["Ca", 0.1983, 0.0574, 0.2594], ["Ca", 0.9626, 0.1977, 0.5939], ["O", 0.847, 0.2099, 0.1824], ["O", 0.0964, 0.088, 0.6108], ["Ca", 0.3794, 0.4004, 0.4973], ["O", 0.9275, 0.7085, 0.9195], ["O", 0.9045, 0.4731, 0.9444], ["O", 0.6819, 0.5086, 0.7842], ["O", 0.0654, 0.9528, 0.1787], ["O", 0.2086, 0.7645, 0.4873], ["O", 0.6347, 0.2553, 0.4283], ["O", 0.9786, 0.3575, 0.3964], ["Ca", 0.4299, 0.0913, 0.4672], ["Zr", 0.5537, 0.841, 0.5723], ["O", 0.8733, 0.6191, 0.6129], ["O", 0.5836, 0.1162, 0.0566], ["O", 0.0964, 0.834, 0.6992], ["Ca", 0.3059, 0.6812, 0.6342], ["Ca", 0.69, 0.1486, 0.5762], ["Ca", 0.6972, 0.5167, 0.2369], ["Zr", 0.1646, 0.4457, 0.7034], ["Ca", 0.4696, 0.073, 0.7516], ["O", 0.4706, 0.8162, 0.4318], ["O", 0.7701, 0.472, 0.4133], ["O", 0.1618, 0.2018, 0.1625], ["O", 0.3255, 0.9605, 0.167], ["Ca", 0.6123, 0.8706, 0.326], ["O", 0.3798, 0.6264, 0.2105], ["Ca", 0.3087, 0.8458, 0.3547], ["Ca", 0.2549, 0.3303, 0.2372], ["O", 0.4059, 0.2761, 0.1186], ["O", 0.007, 0.6046, 0.3856], ["O", 0.5448, 0.9992, 0.596], ["O", 0.9059, 0.7425, 0.1485], ["Ca", 0.7537, 0.663, 0.4711], ["Ca", 0.7453, 0.0629, 0.1513], ["O", 0.3549, 0.2538, 0.3807], ["Ca", 0.9191, 0.4629, 0.5423], ["Ca", 0.446, 0.4721, 0.1402], ["Ca", 0.433, 0.7347, 0.0701], ["O", 0.1745, 0.488, 0.3001], ["O", 0.698, 0.8383, 0.5075], ["O", 0.7499, 0.3421, 0.6196], ["Ca", 0.7308, 0.7768, 0.1524], ["Ca", 0.0868, 0.4418, 0.97], ["O", 0.5256, 0.3631, 0.8673], ["Ca", 0.6217, 0.5144, 0.9552], ["O", 0.6015, 0.5779, 0.5233], ["O", 0.8356, 0.1282, 0.4798], ["O", 0.9838, 0.8578, 0.4553], ["Ca", 0.2288, 0.1836, 0.5355], ["Ca", 0.8498, 0.5847, 0.7904], ["O", 0.2313, 0.3634, 0.8477], ["O", 0.8664, 0.4715, 0.1893], ["Ca", 0.8205, 0.2658, 0.3536], ["O", 0.0553, 0.5575, 0.1198], ["O", 0.898, 0.1233, 0.7531], ["Zr", 0.5106, 0.2555, 0.9989], ["Ca", 0.8039, 0.3447, 0.0607], ["Ca", 0.136, 0.9289, 0.5379], ["Ca", 0.8407, 0.9528, 0.4379], ["Ca", 0.3138, 0.5342, 0.9007], ["Ca", 0.5167, 0.2639, 0.2872], ["Ca", 0.0122, 0.7992, 0.2885], ["O", 0.7559, 0.2859, 0.8885], ["O", 0.5224, 0.0544, 0.2924], ["O", 0.7355, 0.6119, 0.0636], ["Zr", 0.4763, 0.016, 0.1449], ["Ca", 0.0419, 0.0, 0.7685], ["O", 0.0424, 0.259, 0.9669], ["O", 0.1835, 0.7239, 0.2662], ["Ca", 0.1015, 0.7412, 0.8607], ["O", 0.3976, 0.17, 0.9072], ["O", 0.3785, 0.1602, 0.6303], ["O", 0.653, 0.6876, 0.2939], ["O", 0.5485, 0.8768, 0.1333], ["Ca", 0.377, 0.3123, 0.7466], ["Zr", 0.6393, 0.4132, 0.4911], ["O", 0.4795, 0.7471, 0.6836], ["O", 0.3472, 0.5233, 0.7203], ["O", 0.7701, 0.9219, 0.2681], ["Ca", 0.7617, 0.1012, 0.8632], ["O", 0.1406, 0.565, 0.8242], ["O", 0.3378, 0.5807, 0.4671], ["Ca", 0.9299, 0.2939, 0.8292], ["Zr", 0.6565, 0.3387, 0.758], ["Zr", 0.8986, 0.6055, 0.0537], ["O", 0.533, 0.4441, 0.3402], ["O", 0.6225, 0.1686, 0.7509], ["O", 0.2602, 0.4602, 0.0817], ["O", 0.8383, 0.0198, 0.0119]]}, "run_times": ["r²SCAN and HSE06 on the channel's crystal in our DFT code (4 atoms): 11 s on 16 vCPUs (Intel Xeon).", "melt, quench and vibrations of the glass with PET-MAD, 6 runs (110 atoms): 1,122 to 1,325 s each on 4 vCPUs (Intel Xeon).", "r²SCAN relaxation of the glass in our DFT code, 6 runs (110 atoms): 124 to 864 s each on 16 vCPUs (AMD EPYC, Intel Xeon).", "levels of the glass in our DFT code, once with HSE06 and twice with dielectric-dependent PBE0, 6 runs (110 atoms): 253 to 514 s each on 16 vCPUs (AMD EPYC, Intel Xeon).", "melt and quench of the insulator on the channel with PET-MAD, 10 runs (287 atoms): 592 to 1,613 s each on 16 vCPUs (AMD EPYC, Intel Xeon).", "r²SCAN relaxation of the stack in our DFT code, 10 runs (377 atoms): 356 to 778 s each on 16 vCPUs (AMD EPYC, Intel Xeon)."]}